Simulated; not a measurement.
{"formula": "Hf4Te5S", "space_group": "C2/m", "property": "optical response and colour of a metal", "method": {"name": "r²SCAN+rVV10", "program": "dft", "known_error": "In our tests on 21 metals, its reflectance near 633 nm missed the measured one by 4 percentage points in the median, but by 19 to 28 in copper, TiN and AuAl₂, and in an earlier test by 38 in VN."}, "notes": ["The spectrum is that of independent particles, without local fields or spin–orbit coupling. The free electrons' damping isn't calculated, but taken as 0.1 eV. The transitions between bands are smeared by 0.1 eV, and their lifetimes, which would smooth peaks and dips, are left out.", "A reflectance is a flat surface's at normal incidence, and the colour is that of its mirror reflection in daylight. They and ε are means over polarisations. The film is free-standing and has that mean ε, and the sunlight is AM1.5G. The sphere is far smaller than the wavelength, and a value for a range is a mean over photon energy.", "The lowest plasmon is taken as the first energy at which ε₁ rises through zero with an ε₂ under 2, or under 5 if that zero is sharp. The strongest peak of energy loss can lie far higher. Over 8 eV ε₁ often grazes zero, so the plasmon can be many eV wide, and another zero could have counted. Its energy hasn't been tested against measurement."], "values": {"unscreened_plasma_energy_of_free_electrons_eV": 2.63, "least_unscreened_plasma_energy_over_polarisations_eV": 0.77, "polarisation_of_plasmon_and_onset": "in the direction in which the crystal conducts best", "lowest_plasmon_eV": 18.58, "interband_onset_eV": null, "reflectance_percent": {"450 nm": 40, "550 nm": 52, "633 nm": 53, "650 nm": 52}, "permittivity_at_633_nm": {"ε1": 9.9, "ε2": 24}, "interband_ε2": {"0.5 eV": 11, "0.75 eV": 8.7, "1 eV": 7.1, "1.25 eV": 8.1, "1.5 eV": 12, "2 eV": 24, "3 eV": 8.6, "5 eV": 9.4}, "colour_CIELAB": {"L*": 77, "a*": -2, "b*": 12, "C*": 12}, "sunlight_absorbed_by_an_opaque_piece_percent": 54, "daylight_through_a_10_nm_film_percent": 25, "width_of_hyperbolic_range_eV": 0.39, "absorption_of_a_small_sphere_in_water_um2_per_um3": {"400 to 700 nm": 16, "700 to 1350 nm": 3.9}, "mean_interband_ε2_from_800_to_2500_nm": 8.8}, "structure": {"cell": {"a": 17.277, "b": 3.855, "c": 7.876, "beta": 102.56}, "sites": [["Hf", "4i", 0.1466, 0, 0.571], ["Hf", "4i", 0.499, 0, 0.7113], ["Te", "2a", 0, 0, 0], ["Te", "4i", 0.3282, 0, 0.6825], ["Te", "4i", 0.3342, 0, 0.1582], ["S", "2c", 0, 0, 0.5]], "relaxed_in": "r²SCAN+rVV10", "starting_structure": "a calculated one from the Alexandria database"}, "ground_state": {"method": "r²SCAN+rVV10", "program": "dft", "energy_above_hull_meV_per_atom": 71, "magnetic_order": "none"}, "notes_on_the_results": {"notes": ["The free electrons' plasma energy is 2.63 eV (4.1 along b, 1.8 along a and 0.8 perpendicular to the ab plane). The plasmon is given for light polarised in the direction in which the crystal conducts best. That polarisation's ε₁ first rises through zero at 1.09 eV, but with an ε₂ of 8.6 that is too damped to count as a plasmon. The lowest zero that is sharp, or has little loss, is the plasmon at 18.58 eV.", "Up to 8 eV, the mean ε₂ of the transitions between bands has local peaks of 24 at 2.0 eV and 11 at 4.2 eV. For light polarised in the direction in which the crystal conducts best, the ε₂ of the transitions between bands is already over 1 at 0.3 eV, the lowest energy that is looked at, so no onset is given. A clear window, in which it stays under 1 just above the plasmon, is looked for only where the plasmon lies under 5 eV.", "At 633 nm, depending on the polarisation, the reflectance runs from 52 to 54%, a contrast of 2 points.", "The absorption of a small sphere of it in water has no strong, clear peak between 0.5 and 5 eV, but rises to 44 μm² per μm³ by 5 eV. The sphere's plasmon needs ε₁ near −3.5 and a small ε₂.", "From 0.3 eV, the lowest energy that is looked at, to 0.69 eV the crystal is hyperbolic: ε₁ is negative for one polarisation and positive for another, and in both larger in size than ε₂. The loss matters least at 0.45 eV, where ε is −59 + 32i along b and 17 + 8.7i nearly perpendicular to the ab plane. Its upper end is set by the negative ε₁, and just beyond it ε is −18 + 18i along b."]}, "run_times": {"this_property": ["r²SCAN+rVV10 single point with independent-particle optics (10 atoms, 270 k-points, 187 bands, k·p interpolation between the k-points): 75 s on 16 vCPUs (Intel Xeon)."]}}